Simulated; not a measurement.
{"formula": "Pd5Pt4Si4", "space_group": "I4/m", "property": "electric field gradients and quadrupole couplings", "method": {"name": "r²SCAN", "program": "our DFT code", "known_error": "These runs use's own PAW data, which differ from the ground state's."}, "notes": ["The gradients are for atoms at rest. Vzz is the tensor's principal value of largest size. A coupling is the size of eQVzz/h, for the isotope's tabulated quadrupole moment Q (Stone, IAEA, INDC(NDS)-0833, 2021). A site's number counts its element's sites in the structure's order.", "Spin–orbit coupling is left out, which can move the gradients at and beside Pt. In our tests it moved some heavy elements' by next to nothing, and Bi's in Bi₂Se₃ by over half.", "We haven't compared a gradient at Pt with measurement, so the known error doesn't cover it."], "caution": "Some of these results are doubtful; see the notes after them.", "structure": {"cell": {"a": 9.91, "c": 3.825}, "sites": [["Pd", "2a", 0, 0, 0], ["Pd", "8h", 0.314, 0.3803, 0], ["Pt", "8h", 0.1131, 0.6021, 0], ["Si", "8h", 0.0757, 0.2411, 0]], "relaxed_in": "r²SCAN", "starting_structure": "a calculated one from the Alexandria database"}, "values": {"sites": {"Pd1": {"Vzz_1e21_V_per_m2": -6.29, "asymmetry": 0.0, "isotope": "105Pd", "quadrupole_coupling_size_MHz": 100, "highest_NQR_line_MHz": 30.1}, "Pd2": {"Vzz_1e21_V_per_m2": 4.87, "asymmetry": 0.26, "isotope": "105Pd", "quadrupole_coupling_size_MHz": 77.7, "highest_NQR_line_MHz": 23.0}, "Pt": {"Vzz_1e21_V_per_m2": 6.89, "asymmetry": 0.7, "Vzz_axis": "at right angles to c"}, "Si": {"Vzz_1e21_V_per_m2": 3.12, "asymmetry": 0.31}}}, "ground_state": {"method": "r²SCAN", "program": "our DFT code", "energy_above_hull_meV_per_atom": 95, "magnetic_order": "none"}, "notes_on_the_results": {"notes": ["By Löwdin's projections in our DFT code, Pt's d orbitals hold 9.04 electrons, and dxy + dx²−y² − (dxz + dyz)/2 − dz² is +0.06, with z along the axis of Vzz. These counts move charge from anions to cations, so they compare only between sites with like neighbours, and to about 0.03 electron. A positive imbalance makes Vzz more positive, but uneven p orbitals, which aren't counted, often outweigh it.", "The gradient at Pd1, Pd2 and Pt is what is left of large parts that cancel. In our repeats of gradients over 0.3 × 10²¹ V/m² that passed our other checks, our DFT code's and VASP's sizes differed by over a quarter at 3 of 36 sites of Pd.", "At Pd1, Pd2 and Si, a coarser mesh of k-points may change the gradient by up to a quarter, or by 0.04 × 10²¹ V/m² where it is small."]}, "run_times": {"this_property": ["Our DFT code, r²SCAN single point with electric field gradients (13 atoms, 1,029 k-points): 56 s on 4 vCPUs (Intel Xeon).", "Our DFT code, r²SCAN single point with electric field gradients on a coarser k-mesh as a check (13 atoms, 648 k-points): 32 s on 4 vCPUs (Intel Xeon).", "Our DFT code, r²SCAN single point (13 atoms, 648 k-points): 8 s on 16 vCPUs (AMD EPYC).", "Together these used 8.0 vCPU-minutes."]}}